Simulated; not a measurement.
{"formula": "Nb3Mo2Ru", "space_group": "P4/mmm", "property": "Bader charges", "method": {"name": "r²SCAN, with Bader's analysis of the density", "program": "our DFT code", "known_error": "In our tests on over 100 crystals, our DFT code's and VASP's mean charges of an element differed by 0.01 e in the median, and by about 0.3 e at most, in perchlorates, where our DFT code's match a calculation with all the electrons."}, "notes": ["Sites are numbered by element in the order of the structure's list, and are given only where an element's atoms differ by 0.05 e or more.", "A Bader charge is not an oxidation state: in a salt it's usually smaller, and in an alloy it also counts how the atoms share the space.", "Our own script averages the atoms' charges, and gives any maximum of the density on a bond between two like atoms of a non-metal or metalloid to those atoms.", "Electrons between the atoms, as in an electride, count as an atom's unless the density has a maximum there."], "caution": "The crystal's structure or ground state is in some doubt; see the notes after the results.", "values": {"mean_charges_e": {"Nb": 0.78, "Mo": -0.58, "Ru": -1.19}, "charges_of_unlike_sites_e": {"Nb1": 0.62, "Nb2": 0.87}, "mean_basin_volumes_Å3": {"Nb": 14.4, "Mo": 17.9, "Ru": 19.3}}, "structure": {"cell": {"a": 3.199, "c": 9.619}, "sites": [["Nb", "1a", 0, 0, 0], ["Nb", "2g", 0, 0, 0.3327], ["Mo", "2h", 0.5, 0.5, 0.1696], ["Ru", "1d", 0.5, 0.5, 0.5]], "relaxed_in": "r²SCAN", "starting_structure": "a guess, made by putting other elements into a known structure and scaling its cell"}, "ground_state": {"method": "r²SCAN", "program": "our DFT code", "energy_above_hull_meV_per_atom": 23, "magnetic_order": "none"}, "notes_on_the_results": {"notes": ["The remaining notes are on the crystal's structure and ground state.", "Another structure of this formula, one from Alexandria in space group Cmmm, lies 20 meV per atom below the crystal."]}, "run_times": {"this_property": ["Our DFT code, r²SCAN single point with Bader charges (6 atoms, 864 k-points): 36 s on 4 vCPUs (Intel Xeon)."]}}